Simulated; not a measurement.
{"material": "Pt5TlSi", "space_group": "P4/mmm (123)", "method": "Plane-wave PAW DFT in our DFT code, on a perfect, fully ordered crystal, which may really be disordered, or stable only at another pressure or temperature. The main method, r²SCAN, relaxed it at 0 K within its space group, and searched its primitive cell for a lower electronic or magnetic state. Its Fermi surface is in r²SCAN, PBEsol, LAK (the meta-GGA of Lebeda, Aschebrock and Kümmel), HSE06 and r²SCAN with spin–orbit coupling, all from that structure and any moments, with no further search. Spin–orbit coupling is left out unless it's named. The interpolated bands were cut into sheets at a row of energies, for a thermal mean at 295 K, and Chambers's formula was summed over the electrons' semiclassical orbits on them, without magnetic breakdown. Except in any section on phonons, the scattering isn't calculated. Every state is assumed to have either the same mean free path λ or the same relaxation time, whose size then cancels from the weak-field Hall coefficient. In r²SCAN, PBEsol and LAK the sheets are the program's coarser ones, since the run with the usual ones failed. The Hall tensors for assumed scattering in r²SCAN, PBEsol and LAK, at 295 K, and any bands' parts of them, come instead from further runs, in which our own code summed the weak-field limit of Chambers's formula over the sheets' triangles, with no orbits. Those sheets were cut at the usual accuracy, though in r²SCAN, PBEsol and LAK without the program's optional refinement.", "definitions": "The Hall tensor R is that of E = (R B) × J, and is negative for electrons. Its mean is a third of its trace. The Hall density is 1/|eR|, from that mean, and counts the carriers only for a single round pocket. ρλ is the resistivity times an equal path, and its mean is that of the mean conductivity. The Hall mobility is the size of the mean R over the mean resistivity, so in an anisotropic metal it mixes directions. It's left out where the anisotropy is extreme, or puts it above the mobility for every choice of axes. The ballistic conductance is per area of the named plane. x lies along a, y in the plane of a and b, and z at right angles to both.", "tests": "Our tests, as shares of a Hall tensor's largest component (or of 0.5e-10 m³/C, if that is more), for assumed scattering: in the main method, finer meshes and sheets moved about 4,000 metals' tensors at 0 K by a median 0.3%, about one in 100 by over 10%, and the worst by 56%. Our own sum over the triangles stands in for the orbits where the usual sheets failed, where ρλ differs over tenfold between directions, or where the tensors at 0 and 295 K lie very far apart. In PBEsol, VASP with BoltzTraP2 repeated 131 cells of up to 8 atoms within a median 2.5% for equal paths and 5% for equal times, though a tenth were over about 20% off, and the worst 73%. The finer settings moved the mean transverse magnetoresistance at 100 T nm by a median 0.3% of itself and up to 20%, where it's over 0.001%. HSE06's k-mesh is twice as coarse as the others', and neither it nor the phonons' meshes were tested.", "lab_check": "Our Hall coefficients missed their lab check, which was fixed beforehand for equal paths. In 15 nonmagnetic compounds at room temperature, two of them silicides and none an aluminide, the main method's differed from the measured ones by a median 59%, with one sign wrong, and 5 of 14 elements' signs were wrong too. For equal times the compounds' differed by 57%, with no sign wrong. With the phonons' own scattering they differed by 39%, with no sign wrong, in the 14 that gave a value. Most of the measurements are of films or were read off figures, and three doubtful ones were left out. Other studies of three of our worst misses, which we looked for only afterwards, differ from those used by up to tenfold and lie nearer to ours, so these figures may overstate our errors up to twofold.", "series": ["Crystals in P4/mmm with 1+4 Pt, 1 Si and 1 X in the primitive cell: Hall coefficients", "Crystals in P4/mmm with 1+4 Pt, 1 Tl and 1 X in the primitive cell: Hall coefficients"], "doubts": ["Some of these results are doubtful; see the notes after them."], "with_the_phonons'_scattering": "Its phonons weren't calculated, so its stability is unchecked too.", "Hall_coefficient_at_295_K_for_assumed_scattering_1e-10_m3_C": {"r²SCAN": {"equal_mean_free_paths": {"field along a": 6.37, "field along c": 2.33, "mean": 5.02}, "equal_relaxation_times": {"field along a": 5.21, "field along c": 2.09, "mean": 4.17}}, "PBEsol": {"equal_mean_free_paths": {"field along a": 6.54, "field along c": 2.55, "mean": 5.21}, "equal_relaxation_times": {"field along a": 5.66, "field along c": 2.3, "mean": 4.54}}, "LAK": {"equal_mean_free_paths": {"field along a": 6.15, "field along c": 2.34, "mean": 4.88}, "equal_relaxation_times": {"field along a": 4.81, "field along c": 2.06, "mean": 3.89}}, "HSE06": {"equal_mean_free_paths": {"field along a": 5.19, "field along c": 2.6, "mean": 4.33}, "equal_relaxation_times": {"field along a": 3.48, "field along c": 2.08, "mean": 3.02}}, "r²SCAN with spin–orbit coupling": {"equal_mean_free_paths": {"field along a": 6.0, "field along c": 2.53, "mean": 4.84}, "equal_relaxation_times": {"field along a": 6.18, "field along c": 2.61, "mean": 4.99}}}, "its_mean_for_equal_paths": {"sign": "All 5 methods with a value have it positive, though they share that assumption.", "range_across_methods_1e-10_m3_C": 0.88, "as_percent_of_their_mean_size": 18.0}, "from_that_mean": {"r²SCAN": {"sign": "as of holes", "Hall_density_1e22_per_cm3": 1.24, "Hall_density_per_atom": 0.202, "Hall_mobility_for_each_nm_of_path_cm2_V_s": 3.53}, "PBEsol": {"sign": "as of holes", "Hall_density_1e22_per_cm3": 1.2, "Hall_density_per_atom": 0.195, "Hall_mobility_for_each_nm_of_path_cm2_V_s": 3.72}, "LAK": {"sign": "as of holes", "Hall_density_1e22_per_cm3": 1.28, "Hall_density_per_atom": 0.208, "Hall_mobility_for_each_nm_of_path_cm2_V_s": 3.39}, "HSE06": {"sign": "as of holes", "Hall_density_1e22_per_cm3": 1.44, "Hall_density_per_atom": 0.235, "Hall_mobility_for_each_nm_of_path_cm2_V_s": 2.93}, "r²SCAN with spin–orbit coupling": {"sign": "as of holes", "Hall_density_1e22_per_cm3": 1.29, "Hall_density_per_atom": 0.21, "Hall_mobility_for_each_nm_of_path_cm2_V_s": 3.08}}, "by_band_in_r²SCAN_for_equal_paths": {"about": "The bands near the Fermi level, upwards in energy, but for those with next to no part. Two that a screw axis sticks together on a face of the zone count as one.", "bands": [{"percent_of_the_conductivity": 0.7, "part_of_the_mean_Hall_coefficient_1e-10_m3_C": 0.154}, {"percent_of_the_conductivity": 8.7, "part_of_the_mean_Hall_coefficient_1e-10_m3_C": 0.54}, {"percent_of_the_conductivity": 29.1, "part_of_the_mean_Hall_coefficient_1e-10_m3_C": 2.64}, {"percent_of_the_conductivity": 60.0, "part_of_the_mean_Hall_coefficient_1e-10_m3_C": 2.23}, {"percent_of_the_conductivity": 1.5, "part_of_the_mean_Hall_coefficient_1e-10_m3_C": -0.538}]}, "magnetoresistance": {"about": "The rise of the resistivity in a field, in % and to no finer than 0.001, for equal paths. It depends only on the field times the path. A mean is over fields and currents along x, y and z. These values have no lab check.", "transverse_mean": {"r²SCAN": {"100 T nm": 1.6, "1000 T nm": 42.0}, "PBEsol": {"100 T nm": 1.7, "1000 T nm": 43.0}, "LAK": {"100 T nm": 1.6, "1000 T nm": 40.0}, "HSE06": {"100 T nm": 1.4, "1000 T nm": 37.0}, "r²SCAN with spin–orbit coupling": {"100 T nm": 1.2, "1000 T nm": 38.0}}, "longitudinal_mean": {"r²SCAN": {"100 T nm": 0.46, "1000 T nm": 12.0}, "PBEsol": {"100 T nm": 0.47, "1000 T nm": 12.0}, "LAK": {"100 T nm": 0.44, "1000 T nm": 12.0}, "HSE06": {"100 T nm": 0.43, "1000 T nm": 11.0}, "r²SCAN with spin–orbit coupling": {"100 T nm": 0.34, "1000 T nm": 10.0}}, "in_r²SCAN_at_100_T_nm": {"field along x": {"current along x": 0.47, "current along y": 0.84, "current along z": 3.3}, "field along y": {"current along x": 0.84, "current along y": 0.47, "current along z": 3.3}, "field along z": {"current along x": 0.78, "current along y": 0.78, "current along z": 0.45}}}, "Fermi_surface": {"r²SCAN": {"rho_lambda_1e-16_ohm_m2": {"along a": 13.0, "along c": 17.3, "mean": 14.2}, "mean_speed_1e5_m_s": 6.13, "ballistic_conductance_1e15_S_m2": {"(001)": 0.443, "(100)": 0.552, "(110)": 0.548, "(101)": 0.54, "(111)": 0.55}}, "PBEsol": {"rho_lambda_1e-16_ohm_m2": {"along a": 12.9, "along c": 16.8, "mean": 14.0}, "mean_speed_1e5_m_s": 5.56, "ballistic_conductance_1e15_S_m2": {"(001)": 0.453, "(100)": 0.557, "(110)": 0.555, "(101)": 0.546, "(111)": 0.557}}, "LAK": {"rho_lambda_1e-16_ohm_m2": {"along a": 13.1, "along c": 17.8, "mean": 14.4}, "mean_speed_1e5_m_s": 6.44, "ballistic_conductance_1e15_S_m2": {"(001)": 0.43, "(100)": 0.547, "(110)": 0.542, "(101)": 0.533, "(111)": 0.544}}, "HSE06": {"rho_lambda_1e-16_ohm_m2": {"along a": 13.3, "along c": 18.9, "mean": 14.8}, "mean_speed_1e5_m_s": 7.75, "ballistic_conductance_1e15_S_m2": {"(001)": 0.408, "(100)": 0.539, "(110)": 0.533, "(101)": 0.523, "(111)": 0.532}}, "r²SCAN with spin–orbit coupling": {"rho_lambda_1e-16_ohm_m2": {"along a": 13.6, "along c": 22.9, "mean": 15.7}, "mean_speed_1e5_m_s": 5.33, "ballistic_conductance_1e15_S_m2": {"(001)": 0.361, "(100)": 0.525, "(110)": 0.519, "(101)": 0.493, "(111)": 0.507}}}, "at_0_K": {"Hall_coefficient_1e-10_m3_C": {"r²SCAN": {"equal_mean_free_paths": {"field along a": 6.57, "field along c": 2.09, "mean": 5.08}, "equal_relaxation_times": {"field along a": 5.34, "field along c": 2.03, "mean": 4.24}}}, "largest_change_of_a_component_with_finer_meshes_and_sheets_in_r²SCAN": {"equal_mean_free_paths": {"1e-10_m3_C": 0.013, "percent_of_the_largest_component": 0.2}, "equal_relaxation_times": {"1e-10_m3_C": 0.008, "percent_of_the_largest_component": 0.1}}}, "second_code": {"method": "VASP 6.6.1's PBEsol bands on the same structure, interpolated by BoltzTraP2 and summed at 295 K by our own code. That interpolation converges slowly where bands cross, so its values on a coarser mesh are given too.", "Hall_coefficient_1e-10_m3_C_from_3900_distinct_k_points": {"equal_mean_free_paths": {"field along a": 6.46, "field along c": 2.52, "mean": 5.15}, "equal_relaxation_times": {"field along a": 5.56, "field along c": 2.26, "mean": 4.46}}, "Hall_coefficient_1e-10_m3_C_from_1710_distinct_k_points": {"equal_mean_free_paths": {"field along a": 6.44, "field along c": 2.57, "mean": 5.15}, "equal_relaxation_times": {"field along a": 5.56, "field along c": 2.33, "mean": 4.48}}, "largest_difference_from_dft's_PBEsol_as_percent_of_its_largest_component": {"equal_mean_free_paths": 1.2, "equal_relaxation_times": 1.8}}, "copper_calculated_likewise": {"Hall_coefficient_at_295_K_1e-10_m3_C": {"with_the_phonons'_scattering": {"r²SCAN": -0.399, "PBEsol": -0.389, "RPBE": -0.477}, "equal_mean_free_paths": {"r²SCAN": -0.357, "PBEsol": -0.358, "LAK": -0.35, "HSE06": -0.375}, "equal_relaxation_times": {"r²SCAN": -0.452, "PBEsol": -0.453, "LAK": -0.444, "HSE06": -0.472}}, "transverse_magnetoresistance_at_100_T_nm_percent": {"r²SCAN": 0.027, "PBEsol": 0.027, "LAK": 0.027, "HSE06": 0.028}}, "structure_in_r²SCAN": {"conventional_cell": {"lengths_A": [3.9699, 3.9699, 7.2204], "angles_deg": [90.0, 90.0, 90.0]}, "primitive_vectors_A": [[3.9699, 0.0, 0.0], [0.0, 3.9699, 0.0], [0.0, 0.0, 7.2204]], "fractional_sites": [["Pt", 0.0, 0.0, 0.0], ["Pt", 0.0, 0.5, 0.3018], ["Pt", 0.5, 0.0, 0.3018], ["Pt", 0.0, 0.5, 0.6982], ["Pt", 0.5, 0.0, 0.6982], ["Tl", 0.5, 0.5, 0.0], ["Si", 0.0, 0.0, 0.5]]}, "notes_on_the_results": {"doubts": ["In HSE06 the program warned of a possible lower state, with a gap or unpaired spins, though true metals can get that warning too. None was searched for."]}, "run_times": ["r²SCAN relaxation of the crystal, with a search for lower electronic states, in our DFT code (7 atoms): 80 s on 32 vCPUs (AMD EPYC).", "r²SCAN Fermi sheets at 295 K, with their orbits in a magnetic field, in our DFT code, in which at least one calculation stopped for want of memory: 79 s on 16 vCPUs (AMD EPYC).", "r²SCAN Fermi sheets at 295 K, with their orbits in a magnetic field, in our DFT code (7 atoms): 53 s on 16 vCPUs (Intel Xeon).", "r²SCAN Fermi sheets at 0 K, with their orbits in a magnetic field, in our DFT code, 2 runs (7 atoms): 22 to 64 s each on 16 vCPUs (AMD EPYC).", "Fermi sheets and their orbits in our DFT code, with no result as it ran out of memory: 222 s on 16 vCPUs (Intel Xeon).", "PBEsol Fermi sheets at 295 K, with their orbits in a magnetic field, in our DFT code (7 atoms): 25 s on 16 vCPUs (Intel Xeon).", "LAK Fermi sheets at 295 K, with their orbits in a magnetic field, in our DFT code, in which at least one calculation stopped for want of memory: 72 s on 16 vCPUs (AMD EPYC).", "LAK Fermi sheets at 295 K, with their orbits in a magnetic field, in our DFT code (7 atoms): 50 s on 16 vCPUs (Intel Xeon).", "HSE06 Fermi sheets at 295 K, with their orbits in a magnetic field, in our DFT code (7 atoms): 182 s on 16 vCPUs (AMD EPYC).", "r²SCAN with spin–orbit coupling Fermi sheets at 295 K, with their orbits in a magnetic field, in our DFT code (7 atoms): 218 s on 16 vCPUs (AMD EPYC).", "r²SCAN Fermi sheets at 295 K, for the sum over their triangles, in our DFT code (7 atoms): 38 s on 16 vCPUs (AMD EPYC).", "PBEsol Fermi sheets at 295 K, for the sum over their triangles, in our DFT code (7 atoms): 32 s on 16 vCPUs (AMD EPYC).", "LAK Fermi sheets at 295 K, for the sum over their triangles, in our DFT code (7 atoms): 53 s on 16 vCPUs (AMD EPYC)."]}